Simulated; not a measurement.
{"formula": "RbKNiBr4", "space_group": "P2_1/m", "property": "relaxed structure and formation energy", "method": {"name": "r²SCAN+U+rVV10 (U = 2.4 eV on Ni)", "program": "dft", "known_error": "On oxides and halides with a U in our tests, it missed measured formation enthalpies by 0.03 eV per atom and volumes by 2% on average. Its competing phases and elements may have used any of our builds. Put on one zero, their energies agreed within 0.13 meV per atom in nine of ten, but about one magnetic run in fifty ended in another state."}, "notes": ["A learned potential took the relaxation's first steps, and DFT finished it. No distortion of lower symmetry was looked for, except any that an order of spins or orbitals brings, so the crystal may be unstable against one.", "The hull is built from a list of measured and predicted phases of these elements, in the same method. Most of those were relaxed by a learned potential and then loosely by DFT, which in a few left the potential's cell as it was.", "The energies of the metals with a U, and of O₂, F₂ and Cl₂, each have a shift that is fitted to measured formation enthalpies.", "A label such as Br1 counts that element's sites, in the structure's order.", "The formation energy is relative to bcc Rb, bcc K, Ni's fitted energy and solid Br₂.", "Our list of phases has no other structure of this formula, so none was compared.", "Its gap is called direct or indirect in the zone of the magnetic cell, which is twice as large as the crystal's primitive cell and folds its bands.", "In our tests on five chlorides and bromides, the gap in r²SCAN with a U was up to 1.5 eV too narrow.", "r²SCAN+U+rVV10 can choose the wrong magnetic order, or give one to a crystal that really has none."], "caution": "Some of these results are doubtful; see the notes after them.", "values": {"formation_energy_eV_per_atom": -1.382, "energy_above_hull_meV_per_atom": 52, "band_gap_eV": 2.53, "gap_is_direct": false, "least_direct_gap_eV": 2.56, "density_g_per_cm3": 3.67, "volume_Å3_per_atom": 32.47, "magnetic_order": "antiferromagnetic", "kind_of_order_is_decided_in_this_method": true, "net_moment_μB_per_formula_unit": 0.0, "dimensions_of_bonding": 3, "is_polar": false, "nearest_neighbours_Å": {"Ni–Br": 2.39, "K–Br": 3.31, "Rb–Br": 3.44}, "neighbours": {"Rb": "8 Br at 3.44 to 3.75 Å [1 more Br at 4.36 Å]", "K": "9 Br at 3.31 to 3.84 Å and 2 Ni at 3.71 Å", "Ni": "4 Br (3 at 2.39 and 1 at 2.40 Å) [NiBr₄ tetrahedron, angles 101 to 126°]", "Br1": "1 Ni at 2.40 Å, 4 K (1 at 3.41, 1 at 3.72 and 2 at 3.84 Å) and 1 Rb at 3.44 Å", "Br2": "1 Ni at 2.39 Å, 1 K at 3.36 Å and 3 Rb (1 at 3.47 and 2 at 3.75 Å)", "Br3": "1 Ni at 2.39 Å, 2 K at 3.31 and 3.35 Å and 2 Rb at 3.49 and 3.50 Å"}, "lowest_mixture_of_other_formulas": [{"formula": "RbNiBr3", "space_group": "P6_3/mmc", "share_of_atoms": 0.714, "formation_energy_eV_per_atom": -1.217, "structure_is_from": "the Materials Project"}, {"formula": "KBr", "space_group": "Fm-3m", "share_of_atoms": 0.286, "formation_energy_eV_per_atom": -1.979, "structure_is_from": "the Materials Project"}], "energy_above_that_mixture_meV_per_atom": 52}, "structure": {"cell": {"a": 6.852, "b": 7.312, "c": 9.723, "beta": 111.08}, "sites": [["Rb", "2e", 0.2215, 0.25, 0.4241], ["K", "2e", 0.3018, 0.25, 0.9569], ["Ni", "2e", 0.7218, 0.25, 0.8006], ["Br", "2e", 0.8803, 0.25, 0.0644], ["Br", "2e", 0.9017, 0.25, 0.631], ["Br", "4f", 0.5158, 0.4974, 0.2585]], "relaxed_in": "r²SCAN+U+rVV10 (U = 2.4 eV on Ni)", "before_relaxation": {"source": "a calculated one from the Alexandria database", "space_group": "P2_1/m", "cell": {"a": 7.123, "b": 7.519, "c": 9.884, "beta": 110.29}, "sites": [["Rb", "2e", 0.2262, 0.25, 0.4283], ["K", "2e", 0.2948, 0.25, 0.9532], ["Ni", "2e", 0.7316, 0.25, 0.8062], ["Br", "2e", 0.8693, 0.25, 0.0629], ["Br", "2e", 0.8948, 0.25, 0.632], ["Br", "4f", 0.4963, 0.5041, 0.2524]]}}, "notes_on_the_results": {"notes": ["Occupations of the d shells' natural orbitals, out of 1 for each spin, with U = 2.4 eV on Ni: Ni, majority 1.00 × 5 and minority 1.00 × 2, 0.99, 0.18, 0.17.", "The electrons with a U may settle in several states, and this is the lowest that a search found in this cell."]}, "run_times": {"relaxation_and_ground_state": ["The learned potential PET-OMat, first guess at the structure, which DFT may not use (14 atoms): 6 s on 4 vCPUs (AMD EPYC).", "r²SCAN+U+rVV10 single point, 7 runs (14 atoms, 24 k-points): from 15 s (light settings) to 39 s (spin-polarised, light settings) on 4 vCPUs (Intel Xeon), summing to 3.4 min.", "r²SCAN+U+rVV10 single point, 13 runs (spin-polarised): from 13 s (28 atoms, 12 k-points, light settings) to 61 s (28 atoms, 45 k-points) on 16 vCPUs (Intel Xeon), summing to 4.5 min.", "r²SCAN+U+rVV10 search for the lowest filling of the orbitals (14 atoms, 6 k-points, spin-polarised, light settings): 2.6 min on 4 vCPUs (Intel Xeon).", "r²SCAN+U+rVV10 search for the lowest filling of the orbitals (28 atoms, 5 k-points, spin-polarised, light settings): 34 s on 16 vCPUs (Intel Xeon).", "r²SCAN+U+rVV10 relaxation (14 atoms, 24 k-points, spin-polarised, 6 steps): 27 s on 16 vCPUs (Intel Xeon).", "r²SCAN+U+rVV10 single point with band energies, 2 runs (28 atoms, 45 k-points, spin-polarised): 77 s (bands at 29 k-points) and 1.7 min (bands at 77 k-points) on 16 vCPUs (Intel Xeon).", "Together these used 2.6 vCPU-hours."]}}